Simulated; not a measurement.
{"formula": "Pb2MnSnBr8", "space_group": "P2/m", "property": "Bader charges", "method": {"name": "r²SCAN+U+rVV10 (U = 1.7 eV on Mn), with Bader's analysis of the density", "program": "our DFT code", "known_error": "In our tests on over 100 crystals, our DFT code's and VASP's mean charges of an element differed by 0.01 e in the median, and by about 0.3 e at most, in perchlorates, where our DFT code's match a calculation with all the electrons."}, "notes": ["A Bader charge is not an oxidation state: in a salt it's usually smaller, and in an alloy it also counts how the atoms share the space.", "Our own script averages the atoms' charges, and gives any maximum of the density on a bond between two like atoms of a non-metal or metalloid to those atoms.", "The values leave out spin–orbit coupling.", "The remaining notes are on the crystal's structure and ground state.", "In our tests on five chlorides and bromides, the gap in r²SCAN with a U was up to 1.5 eV too narrow.", "With spin–orbit coupling a gap in r²SCAN+U+rVV10 is usually too narrow, so it needn't be nearer the real one than the gap without.", "r²SCAN+U+rVV10 can choose the wrong magnetic order, or give one to a crystal that really has none."], "structure": {"cell": {"a": 6.593, "b": 8.618, "c": 6.978, "beta": 90.33}, "sites": [["Pb", "2i", 0, 0.2392, 0], ["Mn", "1g", 0.5, 0, 0.5], ["Sn", "1h", 0.5, 0.5, 0.5], ["Br", "2m", 0.2775, 0, 0.8265], ["Br", "2n", 0.2549, 0.5, 0.8504], ["Br", "4o", 0.2614, 0.2284, 0.3592]], "relaxed_in": "r²SCAN+U+rVV10 (U = 1.7 eV on Mn)", "starting_structure": "a calculated one from the Alexandria database"}, "values": {"mean_charges_e": {"Pb": 1.21, "Mn": 1.37, "Sn": 1.23, "Br": -0.63}, "mean_basin_volumes_Å3": {"Pb": 25.2, "Mn": 12.5, "Sn": 23.9, "Br": 38.2}}, "ground_state": {"method": "r²SCAN+U+rVV10", "program": "our DFT code", "energy_above_hull_meV_per_atom": 56, "magnetic_order": "antiferromagnetic"}, "run_times": {"this_property": ["Our DFT code, r²SCAN+U+rVV10 single point with Bader charges (24 atoms, 54 k-points, spin-polarised): 77 s on 16 vCPUs (Intel Xeon)."]}}